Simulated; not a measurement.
{"formula": "ScMo6S8", "space_group": "P1", "property": "electric field gradients and quadrupole couplings", "method": {"name": "r²SCAN", "program": "dft", "known_error": "In our tests on 74 crystals, 83 quadrupole couplings of various elements lay typically 10% from the measured ones, and within 25% four times in five, though small ones can be far off."}, "notes": ["The gradients are for atoms at rest. Vzz is the tensor's principal value of largest size. A coupling is the size of eQVzz/h, for the isotope's tabulated quadrupole moment Q (Stone, IAEA, INDC(NDS)-0833, 2021). A site's number counts its element's sites in the structure's order."], "caution": "Some of these results are doubtful; see the notes after them.", "structure": {"cell": {"a": 6.52, "b": 6.529, "c": 6.601, "alpha": 90.72, "beta": 96.55, "gamma": 95.71}, "sites": [["Sc", "1a", 0, 0, 0], ["Mo", "1a", 0.3768, 0.5394, 0.3105], ["Mo", "1a", 0.5535, 0.2193, 0.4597], ["Mo", "1a", 0.6063, 0.5797, 0.6779], ["Mo", "1a", 0.6907, 0.4073, 0.1355], ["Mo", "1a", 0.7394, 0.7634, 0.3541], ["Mo", "1a", 0.9227, 0.4473, 0.5042], ["S", "1a", 0.0153, 0.63, 0.1763], ["S", "1a", 0.2847, 0.3625, 0.6252], ["S", "1a", 0.3479, 0.2053, 0.1214], ["S", "1a", 0.4328, 0.8517, 0.5176], ["S", "1a", 0.5279, 0.7176, 0.0229], ["S", "1a", 0.7789, 0.2582, 0.7881], ["S", "1a", 0.8701, 0.1319, 0.3066], ["S", "1a", 0.9526, 0.7774, 0.6832]], "relaxed_in": "r²SCAN", "starting_structure": "a guess, made by putting other elements into another crystal's structure, and relaxing or resizing it with learned potentials"}, "values": {"sites": {"Sc": {"Vzz_1e21_V_per_m2": -4.65, "asymmetry": 0.41, "Vzz_axis": "towards a neighbouring S", "isotope": "45Sc", "quadrupole_coupling_size_MHz": 24.7, "highest_NQR_line_MHz": 5.21}, "Mo1": {"Vzz_1e21_V_per_m2": 2.92, "asymmetry": 0.45, "isotope": "95Mo", "quadrupole_coupling_size_MHz": 1.55, "highest_NQR_line_MHz": 0.45}, "Mo2": {"Vzz_1e21_V_per_m2": 3.36, "asymmetry": 0.88, "isotope": "95Mo", "quadrupole_coupling_size_MHz": 1.78, "highest_NQR_line_MHz": 0.482}, "Mo3": {"Vzz_1e21_V_per_m2": 4.37, "asymmetry": 0.37, "isotope": "95Mo", "quadrupole_coupling_size_MHz": 2.32, "highest_NQR_line_MHz": 0.68}, "Mo4": {"Vzz_1e21_V_per_m2": -1.35, "asymmetry": 0.77, "isotope": "95Mo", "quadrupole_coupling_size_MHz": 0.718, "highest_NQR_line_MHz": 0.197}, "Mo5": {"Vzz_1e21_V_per_m2": 2.69, "asymmetry": 0.34, "isotope": "95Mo", "quadrupole_coupling_size_MHz": 1.43, "highest_NQR_line_MHz": 0.42}, "Mo6": {"Vzz_1e21_V_per_m2": 6.42, "asymmetry": 0.39, "isotope": "95Mo", "quadrupole_coupling_size_MHz": 3.42, "highest_NQR_line_MHz": 0.997}, "S1": {"Vzz_1e21_V_per_m2": -3.31, "asymmetry": 0.1, "isotope": "33S", "quadrupole_coupling_size_MHz": 5.56, "highest_NQR_line_MHz": 2.79}, "S2": {"Vzz_1e21_V_per_m2": -3.52, "asymmetry": 0.51, "isotope": "33S", "quadrupole_coupling_size_MHz": 5.91, "highest_NQR_line_MHz": 3.08}, "S3": {"Vzz_1e21_V_per_m2": 2.54, "asymmetry": 0.39, "isotope": "33S", "quadrupole_coupling_size_MHz": 4.27, "highest_NQR_line_MHz": 2.19}, "S4": {"Vzz_1e21_V_per_m2": -2.85, "asymmetry": 0.53, "isotope": "33S", "quadrupole_coupling_size_MHz": 4.79, "highest_NQR_line_MHz": 2.5}, "S5": {"Vzz_1e21_V_per_m2": -2.46, "asymmetry": 0.97, "isotope": "33S", "quadrupole_coupling_size_MHz": 4.13, "highest_NQR_line_MHz": 2.37}, "S6": {"Vzz_1e21_V_per_m2": -4.21, "asymmetry": 0.59, "isotope": "33S", "quadrupole_coupling_size_MHz": 7.07, "highest_NQR_line_MHz": 3.73}, "S7": {"Vzz_1e21_V_per_m2": 3.04, "asymmetry": 0.62, "isotope": "33S", "quadrupole_coupling_size_MHz": 5.11, "highest_NQR_line_MHz": 2.71}, "S8": {"Vzz_1e21_V_per_m2": -1.2, "asymmetry": 0.87, "isotope": "33S", "quadrupole_coupling_size_MHz": 2.01, "highest_NQR_line_MHz": 1.12}}}, "ground_state": {"method": "r²SCAN", "program": "dft", "energy_above_hull_meV_per_atom": 0, "magnetic_order": "none"}, "notes_on_the_results": {"notes": ["At Mo1, Mo2, Mo3, Mo4, Mo5, Mo6, S1, S2, S3, S4, S5, S6, S7 and S8, a coarser mesh of k-points may change the gradient by up to a quarter, or by 0.04 × 10²¹ V/m² where it is small.", "Where the asymmetry is near 1, Vzz's sign and axis say little.", "The remaining notes are on the crystal's structure and ground state.", "Learned potentials relaxed some other structures of this formula and put them higher, and DFT didn't calculate them, so one may still be lower.", "The ground state's Fermi level lies about 0.2 eV below a gap of about 0.9 eV, with 1 hole between them for every 15 atoms."]}, "run_times": {"this_property": ["r²SCAN single point with electric field gradients, 2 runs (15 atoms): 34 s (336 k-points) and 69 s (720 k-points) on 16 vCPUs (AMD EPYC)."]}}